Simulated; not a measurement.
{"formula": "InAlSb2", "space_group": "R3m", "property": "point defect", "of": {"defect": "interstitial Al"}, "method": {"name": "r²SCAN+rVV10 supercell at one k-point, searched from several starting structures in PBEsol, corrected for its size, and set against HSE06's band edges", "program": "VASP 6.6.1, with our DFT code for the band edges and the permittivity, and pydefect 0.10.1 for the correction", "known_error": "This sort of defect wasn't checked systematically, but donors' levels deeper than 0.1 eV were 0.4 eV from measured ones on average, and anion vacancies' 0.6 eV; formation energies were 0.5 eV off for Schottky and Frenkel pairs, nearly all in halides, and a like calculation of neutral oxygen vacancies was 0.8 eV off."}, "notes": ["Charges from +3 to +1 were calculated, in a supercell of 48 atoms whose images lie 11.9 Å apart. There, at one mean-value k-point, away from Γ, VASP relaxed 18 defect structures with PBEsol, and then, with r²SCAN+rVV10, the best at each charge that the defect held. A relaxation stops, often at its first step in the second functional, once it is predicted to gain under 4 meV more in the first or 8 meV in the second, and that gain is counted. One that runs out of steps may have up to 50 meV left. The size correction (after Kumagai and Oba) uses a static permittivity of 13.6 to 13.7 by axis.", "Only its likeliest places were calculated, so a lower one may have been missed. Only the nearest neighbours are listed, so longer bonds may be left out.", "Each charge's spin was chosen at a k-point that splits degenerate levels, and in PBEsol unless another came close there, so a higher one may be the true one.", "The remaining notes are on the crystal's structure and ground state.", "Without spin–orbit coupling, a narrow gap in r²SCAN+rVV10 of a compound of Sb, Te, Hg or Tl can be too wide as well as too narrow.", "With spin–orbit coupling a gap in r²SCAN+rVV10 is usually too narrow, so it needn't be nearer the real one than the gap without."], "caution": "Some of these results are doubtful; see the notes after them.", "structure": {"cell": {"a": 4.48, "c": 21.959}, "sites": [["In", "3a", 0, 0, 0], ["Al", "3a", 0, 0, 0.4989], ["Sb", "3a", 0, 0, 0.1285], ["Sb", "3a", 0, 0, 0.6199]], "relaxed_in": "r²SCAN+rVV10", "starting_structure": "a calculated one from the Alexandria database"}, "values": {"host_band_gap_eV": 1.16, "stable_charges": [1, 0], "further_charges_may_be_stable": true, "transition_levels": [{"charges": "+1/0", "above_valence_band_eV": 1.15, "below_conduction_band_eV": 0.01, "kind": "shallow donor"}], "formation_energy_with_fermi_level_at_valence_band_top_eV": {"+2": 1.69, "+1": 1.35, "0": 2.51}, "formation_energy_with_fermi_level_in_mid_gap_eV": 1.93, "growth_for_these_energies": {"favours_the_defect": "most", "chemical_potentials_from_elements_at_0_K_eV": {"Al": -0.07}, "in_equilibrium_with": ["the phases into which the crystal would decompose, in its place", "elemental In", "solid AlSb from the Materials Project", "solid InSb from the Materials Project"]}, "opposite_growth": {"chemical_potentials_from_elements_at_0_K_eV": {"Al": -0.47}, "in_equilibrium_with": ["the phases into which the crystal would decompose, in its place", "elemental Sb", "solid AlSb from the Materials Project"], "adds_to_formation_energy_eV": 0.4}}, "ground_state": {"method": "r²SCAN+rVV10", "program": "our DFT code", "energy_above_hull_meV_per_atom": 15, "magnetic_order": "none"}, "notes_on_the_results": {"notes": ["Aligned by the mean electrostatic potential, HSE06's valence-band top lies 0.16 eV below r²SCAN+rVV10's, and its conduction-band bottom 0.07 eV above r²SCAN+rVV10's, whose gap is 0.93 eV with the supercell's settings. These values leave out spin–orbit coupling, which narrows the ground state's gap by 0.22 eV. Unless it is said below, a deep level stays put while those edges move, so its depth changes by that edge's shift.", "The level (+1/0) is shallow: no supercell had that charge, and a hydrogen-like model with a calculated band mass of 0.1 free-electron masses binds it by under 0.01 eV.", "At a charge of +1, it has 4 Sb at 2.66 to 2.75 Å and 1 In at 2.92 Å, and one In atom has moved 2.8 Å away from it.", "At a charge of +3 it or the atoms near it can rearrange, but the best such structure that was found misses being stable by 0.60 eV where it comes nearest: it has 4 Sb at 2.72 to 2.79 Å, 3 In at 3.23 to 3.27 Å and 3 Al at 3.29 Å.", "These energies put the crystal 14 meV per atom above its competing phases of other formulas, which is within the functional's error, so it is taken as level with them, which narrows the chemical potentials' range or fixes them. From its element at 0 K, whatever else that would form, it costs 0.07 eV less.", "No run was made at a charge of 0, so a deeper state there isn't ruled out. No run was made at a negative charge, since the search stops where PBEsol shows no level of the defect's own for more electrons, so such a state isn't ruled out. At charges of +3 and +1, eight of the structures began with this Al exchanged with a nearby In, or in a further void, between cations. Low-lying results were relaxed at neighbouring charges too. The promising ones were relaxed with r²SCAN+rVV10 too, and were to count only where they lay over 0.05 eV below the best other structure. In VASP's runs with r²SCAN+rVV10, those led to a lower structure than the rest of the search did, by 0.71 eV at +1. At +1 this Al has taken the place of one In, and lies 0.16 Å from that site. So the defect is there really Al on In's site, with an interstitial In 2.92 Å away. At +1 that In has 4 Al at 2.87 to 2.92 Å and 6 Sb at 3.09 to 3.19 Å. No barrier between the forms was calculated, so a higher one may persist, with other levels. With a shallow or a trapped carrier, the defect keeps the form that it has at the charge which binds that carrier. The distortions that might trap a carrier at +1 were sought only on the Al and the atoms nearest it, which needn't include the displaced In. Once this Al has the site of one In, and that atom lies about 4.9 Å away or more, the two are taken as separate defects, and aren't counted here. Those may together cost less.", "These numbers aren't settled, and are only for information. With the Fermi level at the valence-band top, the formation energy came out at 1.95 eV at a charge of +3.", "The remaining notes are on the crystal's structure and ground state.", "The crystal lies 15 meV per atom above another structure of this formula, one from Alexandria in space group I-42d."]}, "run_times": {"this_property": ["Our DFT code, r²SCAN single point, 2 runs (4 atoms): 4 s (108 k-points) and 7 s (338 k-points) on 4 vCPUs (AMD EPYC).", "Our DFT code, r²SCAN single point with band energies, 3 runs (4 atoms, 196 k-points): from 6 s (bands at 3 k-points) to 10 s (bands at 98 k-points) on 4 vCPUs (AMD EPYC), summing to 25 s.", "Our DFT code, HSE06 single point (4 atoms, 108 k-points): 15 s on 16 vCPUs (AMD EPYC).", "Our DFT code, r²SCAN DFPT Γ-point phonons, permittivity and Born charges with their ground state (4 atoms, 196 k-points, 9×9×9 k-mesh for the density and further k-points of its own for the field's response): 57 s on 16 vCPUs (AMD EPYC).", "pydefect, finite-size charge corrections, 23 runs: 2 to 4 s each on 4 vCPUs, summing to 64 s.", "Its runs, timed or not, include those on the perfect crystal, and any on an element, but not those behind its hull of competing phases."]}}